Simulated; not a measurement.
{"formula": "Rb2AgPa2Se6", "space_group": "C2/m", "property": "band gap", "method": {"name": "HSE06, without phonons or spin–orbit coupling", "program": "dft", "known_error": "We have no test on such magnets, and in our tests on four magnetic dioxides of actinides HSE06 missed the measured gap by 0.3 eV on average."}, "notes": ["The least direct gap is taken within one spin.", "HSE06's band edges were sought on its k-mesh, at points where the ground state's bands lie at or near their edges, and where its own levels pointed to a narrower gap. So a place that symmetry doesn't fix is usually taken from those bands, and is only rough.", "HSE06 with spin–orbit coupling isn't set up here for magnets.", "Spin–orbit coupling, which is left out, splits a partly filled f shell, and may change this gap markedly.", "Coordinates of k are in the reciprocal axes of the conventional cell.", "The remaining notes are on the crystal's structure and ground state.", "Few compounds of Pa have been made, so a missing competing phase is likelier than usual.", "A partly filled 5f shell has several states in r²SCAN, and a calculation can end in one that is up to 0.1 eV per atom above the lowest, with another gap and another ranking of the magnetic orders.", "r²SCAN puts the filled 5f levels of protactinium too high and the empty ones too low, so the real gap may be much wider than r²SCAN's.", "The ground state's two gaps alone don't show whether spin–orbit coupling has inverted the bands.", "r²SCAN+rVV10 can choose the wrong magnetic order, or give one to a crystal that really has none."], "caution": "The crystal's structure or ground state is in some doubt; see the notes after the results.", "structure": {"cell": {"a": 7.16, "b": 12.307, "c": 8.346, "beta": 104.78}, "sites": [["Rb", "4g", 0, 0.1595, 0], ["Ag", "2c", 0, 0, 0.5], ["Pa", "4h", 0, 0.3375, 0.5], ["Se", "4i", 0.2886, 0, 0.2977], ["Se", "8j", 0.2347, 0.1756, 0.6946]], "relaxed_in": "r²SCAN+rVV10", "starting_structure": "a calculated one from the Alexandria database"}, "values": {"band_gap_eV": 1.07, "gap_type": "indirect", "valence_top_at": "zone-boundary point k = (0, 1, 0.5)", "conduction_bottom_at": "near k = (0, 0.67, 0)", "least_direct_gap_eV": 1.11, "least_direct_gap_at": "near k = (0, 0.67, 0.33)", "band_gap_with_spin_orbit_eV": null, "sizes_of_the_largest_moments_within_atomic_spheres_μB": {"Pa": 0.48}}, "ground_state": {"method": "r²SCAN+rVV10", "program": "dft", "energy_above_hull_meV_per_atom": 66, "band_gap_eV": 0.45, "band_gap_with_spin_orbit_eV": 0.29, "magnetic_order": "ferromagnetic", "kind_of_order_is_decided_in_this_method": false}, "notes_on_the_results": {"notes": ["Both edges belong to the majority spin.", "The remaining notes are on the crystal's structure and ground state.", "The ground state's moments on protactinium are the spins alone, without the orbital moments that spin–orbit coupling brings. The real moments on protactinium, and their order, may be quite different, or they may vanish.", "The magnetic order is undecided, since the lowest states are too close to rank with confidence."]}, "run_times": {"this_property": ["HSE06 single point with band energies, 2 runs (11 atoms, 3×3×3 k-mesh, bands at 9 k-points, spin-polarised): 6.3 to 8.0 min each on 16 vCPUs (Intel Xeon).", "PBEsol+U single point, 2 runs (11 atoms, 8 k-points, spin-polarised): 23 to 41 s each on 4 vCPUs (Intel Xeon).", "PBEsol+U search for the lowest filling of the orbitals (11 atoms, 8 k-points, spin-polarised, light settings): 18 s on 4 vCPUs (Intel Xeon).", "Together these used 3.9 vCPU-hours."]}}